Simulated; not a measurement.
{"formula": "Li2Tl2PaSe4", "space_group": "C2/m", "property": "magnetic ground state among collinear orders", "method": {"name": "r²SCAN+rVV10", "program": "dft", "known_error": "On compounds of Ce, Yb and the actinides in our tests, it told rightly whether a magnet has a net moment or is an antiferromagnet in 29 of 41, and gave moments to 30 of 43 that have no magnetic order. Its competing phases and elements may have used any of our builds. Put on one zero, their energies agreed within 0.13 meV per atom in nine of ten, but about one magnetic run in fifty ended in another state."}, "notes": ["The moments are spins alone, and a site's is that within a sphere whose radius is about 0.4 of its atom's shortest bond.", "The values with spin–orbit coupling rest on a further run, with no atom moved and the spins started along c. All the others leave it out.", "Few compounds of Pa have been made, so a missing competing phase is likelier than usual.", "A partly filled 5f shell has several states in r²SCAN, and a calculation can end in one that is up to 0.1 eV per atom above the lowest, with another gap and another ranking of the magnetic orders.", "The moments on protactinium are the spins alone, without the orbital moment, which opposes the spin and is usually as large or larger. The real moments on protactinium, and their order, may be quite different, or they may vanish.", "The fillings of the 5f orbitals in these states weren't compared, so some of the difference between them may not be a coupling of the spins.", "r²SCAN puts the filled 5f levels of protactinium too high and the empty ones too low, so the real gap may be much wider than r²SCAN's.", "The ground state's two gaps alone don't show whether spin–orbit coupling has inverted the bands.", "With spin–orbit coupling a gap in r²SCAN+rVV10 is usually too narrow, unless the bands are inverted, so it needn't be nearer the real one than the gap without."], "caution": "Some of these results are doubtful; see the notes after them.", "values": {"magnetic_order": "antiferromagnetic", "kind_of_order_is_decided_in_this_method": true, "net_moment_μB_per_formula_unit": 0.0, "site_moments_μB": {"Pa": [0.97, -0.97]}, "with_spin_orbit": {"sizes_of_spin_moments_μB": {"Pa": 0.87}}, "without_it_on_the_same_k_points": {"sizes_of_spin_moments_μB": {"Pa": 0.97}}, "list_of_orders": [{"order": "the ground state's order (spins opposed in all of the Pa–Pa pairs at 4.18 Å, all at 7.73 Å and half at 7.95 Å)", "energy_meV_per_magnetic_atom": -123}, {"order": "spins opposed in all of the Pa–Pa pairs at 4.18 Å, none at 7.73 Å and half at 7.95 Å", "energy_meV_per_magnetic_atom": -122}, {"order": "parallel spins", "energy_meV_per_magnetic_atom": 0}, {"order": "spins opposed in none of the Pa–Pa pairs at 4.18 Å, none at 7.73 Å and all at 7.95 Å", "energy_meV_per_magnetic_atom": 2.6}]}, "structure": {"cell": {"a": 15.38, "b": 4.26, "c": 7.642, "beta": 110.94}, "sites": [["Li", "4i", 0.3166, 0, 0.01], ["Tl", "4i", 0.1397, 0, 0.5625], ["Pa", "2a", 0, 0, 0], ["Se", "4i", 0.1989, 0, 0.1808], ["Se", "4i", 0.4839, 0, 0.2391]], "relaxed_in": "r²SCAN+rVV10", "starting_structure": "a calculated one from the Alexandria database"}, "ground_state": {"method": "r²SCAN+rVV10", "program": "dft", "energy_above_hull_meV_per_atom": 18}, "notes_on_the_results": {"notes": ["By their coarse meshes of k-points, the list's energies can be several meV off.", "Spins are opposed in all of the Pa–Pa pairs at 4.26 Å. The spins form alternating (1 1 −1) layers, 3.7 Å apart.", "This is the lowest state found from seven collinear starts. The list's distances and energies, per Pa, are from rougher runs with fewer k-points, on the structure relaxed from parallel spins. With the two compared states relaxed and with the full k-points, this state lies 149 meV per Pa below parallel spins. The list leaves out further states, from +3.2 up. In the list, the states at 0 and +2.6 are metals."]}}